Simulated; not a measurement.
{"formula": "LaIn6Bi", "space_group": "Cmmm", "property": "plasma frequency and Fermi velocity", "method": {"name": "r²SCAN", "program": "The DFT code and BoltzTraP2 26.3.1", "known_error": "In our tests on 28 metals, its plasma frequencies missed the measured ones by 13% in the median and were mostly too high, most of all in the magnets Fe and FeSn, at 1.7 and 2.6 times the measured."}, "notes": ["BoltzTraP2 interpolated the bands from 7663 irreducible k-points. The sums over the Fermi surface are at 300 K, without spin–orbit coupling. The plasma frequency is Drude's, unscreened. All electrons are taken to have one mean free path λ, which isn't calculated. Correlations that make electrons heavier are left out."], "structure": {"cell": {"a": 7.02, "b": 11.465, "c": 5.559}, "sites": [["La", "2a", 0, 0, 0], ["In", "4e", 0.25, 0.25, 0], ["In", "4h", 0.2876, 0, 0.5], ["In", "4j", 0, 0.2157, 0.5], ["Bi", "2b", 0.5, 0, 0]], "relaxed_in": "r²SCAN", "starting_structure": "a calculated one from the Alexandria database"}, "values": {"plasma_frequency_eV": 5.49, "rms_fermi_velocity_1e5_m_per_s": 7.74, "resistivity_times_mean_free_path_1e-16_ohm_m2": 13.6, "lowest_plasma_frequency_eV": 5.22, "highest_plasma_frequency_eV": 5.71, "resistivity_times_mean_free_path_along_best_axis_1e-16_ohm_m2": 12.6, "resistivity_times_mean_free_path_along_worst_axis_1e-16_ohm_m2": 15.0}, "ground_state": {"method": "r²SCAN", "program": "dft", "energy_above_hull_meV_per_atom": 119, "magnetic_order": "none"}, "notes_on_the_results": {"notes": ["The plasma frequency is 5.71 eV along c, 5.53 along b and 5.22 along a, with a root mean square of 5.49. On their own k-mesh, these sums have 0.54 states per eV and atom at the Fermi level.", "The resistivity times λ is 12.6 × 10⁻¹⁶ Ω m² along c, 13.5 along b and 15.0 along a, with a harmonic mean of 13.6."]}, "run_times": {"this_property": ["r²SCAN single point with band energies (8 atoms, 192 k-points, bands at 68 k-points): 21 s on 4 vCPUs (Intel Xeon).", "r²SCAN single point with band energies, 13 runs (8 atoms, 192 k-points): from 6 s (bands at 173 k-points) to 68 s (bands at 2,555 k-points) on 16 vCPUs, summing to 5.8 min.", "BoltzTraP2, band interpolation and Boltzmann transport, 5 runs (8 atoms, 6 bands): from 8 s (68 irreducible k-points) to 55 s (2,808 irreducible k-points) on 4 vCPUs (Intel Xeon), summing to 1.7 min.", "BoltzTraP2, band interpolation and Boltzmann transport (8 atoms, 6 bands, 7,663 irreducible k-points): 3.3 min on 32 vCPUs (AMD EPYC).", "Together these used 3.4 vCPU-hours."]}}